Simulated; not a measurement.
{"formula": "Ba2SiTe5", "space_group": "Cm", "property": "band gap", "method": {"name": "HSE06, without phonons or spin–orbit coupling, but for the values that name the coupling", "program": "dft", "known_error": "In our tests on 27 semiconductors to which it gave under 1 eV, HSE06 missed the measured gap by 0.2 eV on average."}, "notes": ["HSE06's band edges were sought on its k-mesh, at points where the ground state's bands lie at or near their edges, and where its own levels pointed to a narrower gap. So a place that symmetry doesn't fix is usually taken from those bands, and is only rough.", "The change that spin–orbit coupling makes to the gap is from HSE06 made self-consistent with it.", "In our tests on 16 gaps under 4 eV, HSE06 with the coupling was 0.2 eV narrower than measured on average, and it can be 1 eV narrower in an ionic crystal.", "Coordinates of k are in the reciprocal axes of the conventional cell."], "caution": "The crystal's structure or ground state is in some doubt; see the notes after the results.", "values": {"band_gap_eV": 0.8, "gap_type": "indirect", "valence_top_at": "near k = (0.02, 0, 0.32)", "conduction_bottom_at": "near k = (0.58, 0, −0.49)", "least_direct_gap_eV": 0.93, "least_direct_gap_at": "zone-boundary point k = (0, 0, 0.5)", "band_gap_with_spin_orbit_eV": 0.74, "least_direct_gap_with_spin_orbit_eV": 0.92}, "structure": {"cell": {"a": 9.238, "b": 11.226, "c": 6.722, "beta": 117.87}, "sites": [["Ba", "4b", 0, 0.2452, 0], ["Si", "2a", 0.4113, 0, 0.2884], ["Te", "2a", 0.2232, 0, 0.8744], ["Te", "2a", 0.7337, 0, 0.9772], ["Te", "2a", 0.7239, 0, 0.3816], ["Te", "4b", 0.3859, 0.1977, 0.4349]], "relaxed_in": "r²SCAN+rVV10", "starting_structure": "a calculated one from the Alexandria database"}, "ground_state": {"method": "r²SCAN+rVV10", "program": "dft", "energy_above_hull_meV_per_atom": 79, "band_gap_eV": 0.4, "band_gap_with_spin_orbit_eV": 0.35, "magnetic_order": "none"}, "notes_on_the_results": {"notes": ["The remaining notes are on the crystal's structure and ground state.", "The crystal's relaxation moved far from the starting structure.", "The crystal lies 79 meV per atom above another structure of this formula, one built by analogy with a form of Ba₂SnTe₅, in space group Pnma."]}, "run_times": {"this_property": ["HSE06 single point with band energies, 2 runs (8 atoms): 11 s (12 k-points, bands at 3 k-points) and 37 s (60 k-points, bands at 5 k-points) on 16 vCPUs (AMD EPYC).", "HSE06+SOC single point with band energies (8 atoms, 12 k-points, bands at 3 k-points): 59 s on 16 vCPUs (AMD EPYC).", "Together these used 29 vCPU-minutes."]}}